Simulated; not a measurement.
{"formula": "SnO2", "space_group": "P4_2/mnm", "property": "the elastic constants, and the bulk, shear and Young's moduli", "method": {"name": "small strains, starting from the crystal as relaxed in LDA", "program": "our DFT code", "run_in": "LDA", "as_run": ["Our DFT code strained the relaxed crystal, in LDA."], "in_general": "The cell is strained slightly along each independent direction, its atoms are relaxed, and the elastic constants are read from the stresses, in the ground state's own method and magnetic order. The moduli are Hill's means for a dense polycrystal at 0 K. They say how a perfect crystal gives at first, and nothing of when it yields or breaks. Our DFT code, VASP or ABINIT gives the forces and stresses, and our own scripts fit the constants to them. Outside our DFT code they also relax the atoms, and they correct VASP's stress for its cutoff."}, "notes": ["Our DFT code strained the relaxed crystal, in LDA."], "caution": "Some of these results are doubtful; see the notes after them.", "values": {"bulk_modulus_in_GPa": 208, "shear_modulus_in_GPa": 93, "Young's_modulus_in_GPa": 242}, "structure": {"cell": {"a": 4.723, "c": 3.19}, "sites": [["Sn", "2a", 0, 0, 0], ["O", "4f", 0.3061, 0.3061, 0]], "relaxed_in": "LDA", "starting_structure": "a measured one from the Crystallography Open Database"}, "notes_on_the_results": {"notes": ["Elastic constants in GPa (atoms relaxed under strains of about 1%, x along a and y in the plane of a and b): C₁₁ = 249, C₁₂ = 179, C₁₃ = 155, C₃₃ = 431, C₄₄ = 94.4, C₆₆ = 205.", "A polycrystal, by Hill's mean: bulk modulus 208 GPa, shear modulus 92.8 GPa, Young's modulus 242 GPa, Poisson's ratio 0.31. The crystal is so anisotropic that the mean is only a rough guide, since Reuss's and Voigt's bounds put the shear modulus between 77.8 and 108 GPa."]}, "run_times": {"this_calculation": ["Our DFT code, LDA relaxation in a fixed cell for the elastic constants, 4 runs (6 atoms, 250 k-points): from 4 s (3 steps) to 10 s (4 steps) on 4 vCPUs (Intel Xeon), summing to 28 s."]}}